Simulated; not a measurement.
{"formula": "Ba2YSbO6", "space_group": "Fm-3m", "property": "point defect", "of": {"defect": "Zr on Y's site"}, "method": {"name": "r²SCAN supercell at one k-point, searched from several starting structures in PBEsol, corrected for its size, and set against HSE06's band edges", "program": "VASP 6.6.1, with our DFT code for the band edges and the permittivity, and pydefect 0.10.1 for the correction", "known_error": "Twenty donors' levels were 0.15 eV from measured ones on average, but the seven deeper than 0.1 eV were 0.4 off and the worst 1.4; formation energies were 0.5 eV off for Schottky and Frenkel pairs, nearly all in halides, and a like calculation of neutral oxygen vacancies was 0.8 eV off."}, "notes": ["Charges from +1 to −1 were calculated, in a supercell of 60 atoms whose images lie 10.3 Å apart. There, at one mean-value k-point, away from Γ, VASP relaxed eight defect structures with PBEsol, and then, with r²SCAN, the best at each charge that the defect held. A relaxation stops, often at its first step in the second functional, once it is predicted to gain under 4 meV more in the first or 8 meV in the second, and that gain is counted. One that runs out of steps may have up to 50 meV left. The size correction (after Kumagai and Oba) uses a static permittivity of 22.", "Where Zr has a partly filled d or f shell, its levels are less sure, since r²SCAN misplaces such a shell.", "The remaining notes are on the crystal's structure and ground state.", "The gap in r²SCAN is typically 20 to 30% too narrow, by our tests."], "caution": "Some of these results are doubtful; see the notes after them.", "structure": {"cell": {"a": 8.434}, "sites": [["Ba", "8c", 0.25, 0.25, 0.25], ["Y", "4a", 0, 0, 0], ["Sb", "4b", 0.5, 0.5, 0.5], ["O", "24e", 0.2639, 0, 0]], "relaxed_in": "r²SCAN", "starting_structure": "a calculated one from the Materials Project"}, "values": {"host_band_gap_eV": 5.72, "stable_charges": null, "transition_levels": [{"charges": "+1/0", "above_valence_band_eV": null, "below_conduction_band_eV": null}, {"charges": "0/-1", "above_valence_band_eV": null, "below_conduction_band_eV": null}], "formation_energy_with_fermi_level_at_valence_band_top_eV": {"+1": -3.04, "0": null, "-1": 6.1}, "formation_energy_with_fermi_level_in_mid_gap_eV": -0.18, "growth_for_these_energies": {"favours_the_defect": "most", "chemical_potentials_from_elements_at_0_K_eV": {"Zr": -6.48, "Y": -6.54}, "in_equilibrium_with": ["elemental Sb", "solid BaZrO₃ from the Materials Project", "solid Ba₈Zr₃Sb₄O₂₄ from the Materials Project"]}, "unpaired_electrons": {"+1": 0, "0": 1, "-1": 0}}, "ground_state": {"method": "r²SCAN", "program": "our DFT code", "energy_above_hull_meV_per_atom": 0, "magnetic_order": "none"}, "notes_on_the_results": {"notes": ["Aligned by the mean electrostatic potential, HSE06's valence-band top lies 0.79 eV below r²SCAN's, and its conduction-band bottom 0.27 eV above r²SCAN's, whose gap is 4.67 eV with the supercell's settings. These values leave out spin–orbit coupling, which hardly changes the ground state's gap. Unless it is said below, a deep level stays put while those edges move, so its depth changes by that edge's shift.", "The charges' crossing (+1/−1) lies 4.57 eV above the valence-band top.", "At a charge of +1, it has 6 O at 2.12 Å, where Y had 6 O at 2.23 Å. At a charge of −1, it has 6 O at 1.89 to 2.18 Å, where Y had 6 O at 2.23 Å. At a charge of 0 the defect has the localised electron. 30% of its orbital is on one Sb, with 47% in all on five O nearby. The Sb's 6 bonds to O, of 1.98 to 2.06 Å, lengthen by between 0.03 and 0.25 Å.", "The following capture's numbers are only for information, and aren't settled, since the energy of one of its two charges isn't. At a charge of 0 the defect can capture a hole from the valence-band top, which frees 4.46 eV. The atoms then move, by 2.3 amu^½ Å in mass-weighted distance, and give 1.53 eV to phonons, so the emission peaks at 2.93 eV. Of that relaxation, 0.38 eV is the correction for the cell's size, mostly for the ions' polarisation beyond it. The motion and its forces are only those within the cell. By the forces that set off that motion, the phonons' mean energy is 74 meV, and so the Huang–Rhys factor is 21. That makes the band 0.79 eV wide at half its height in the cold, and 0.84 eV at 300 K. The two states' parabolas cross 1.4 eV up, which is the classical barrier to capture without light. Any error in HSE06's gap passes into these energies.", "At a charge of 0 the electron is loosely trapped. In our tests such ones came out up to 1.1 eV deeper than in HSE06, so that charge's energy and levels aren't settled.", "These numbers aren't settled, and are only for information. The charges that came out stable are +1, 0 and −1. With the Fermi level at the valence-band top, the formation energy came out at 1.42 eV at a charge of 0. A localised carrier's energy is from an orbital of the distorted cell without it, and moves with its band edge from r²SCAN to HSE06. Counted from the valence-band top, the runs put the level (+1/0) at 4.46 eV and the level (0/−1) at 4.68 eV.", "O₂ is taken as no richer than at 1000 K and 1 bar, and all else is at 0 K. With the Fermi level less than 3.04 eV above the valence-band top its energy is below zero, so it would form until it had pushed the Fermi level back.", "Only the nearest neighbours are listed, so longer bonds may be left out. HSE06 often makes so wide a gap too narrow, by a few tenths of an eV or, in the widest, by over 2 eV, so levels may lie further from one edge or both than is given, and one just inside the true gap may be missed. The edges' error also passes into the formation energies of charged states, and of those with a shallow or localised carrier."]}, "run_times": {"this_property": ["Our DFT code, HSE06 single point with band energies (10 atoms, 4×4×4 k-mesh, bands at 1 k-point): 16 s on 16 vCPUs (AMD EPYC).", "Our DFT code, r²SCAN single point with band energies (10 atoms, 5×5×5 k-mesh, bands at 4 k-points): 8 s on 4 vCPUs (Intel Xeon).", "Our DFT code, r²SCAN DFPT Γ-point phonons, permittivity and Born charges with their ground state (10 atoms, 4×4×4 k-mesh, further k-points of its own for the field's response): 40 s on 4 vCPUs (AMD EPYC).", "pydefect, finite-size charge corrections, 11 runs: 2 to 3 s each on 4 vCPUs (AMD EPYC), summing to 28 s.", "Its runs, timed or not, include those on the perfect crystal, and any on an element, but not those behind its hull of competing phases."]}}